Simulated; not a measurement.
{"subject": "Segregation of S in place of Mo to the (211) twin boundary of MoSi2 (C11b)", "series": ["Guests in place of Mo at the (211) twin boundary of MoSi2 (C11b), in which the guest changes", "S in place of Mo at the grain boundaries of MoSi2 (C11b), in which the boundary changes"], "method": "Plane-wave PAW r²SCAN in our DFT code, at a cutoff of 450 eV, with no spin–orbit coupling, zero-point energy or entropy. The periodic cell has 162 sites and one guest for every 0.85 nm² of the boundary, 8.4 Å from its images. Its size is fixed, and its second boundary, whose atoms are held, is 12.9 Å away. The learned potential PET-MAD proposed forms at the boundary from 29 starts. r²SCAN relaxed 4 of those forms, mostly the likeliest to be lowest. The perfect crystal, in a cell of 81 sites, was searched likewise. Throughout, the perfect crystal included, the guest replaces one Mo atom. It may prefer another sort of site, which isn't compared here. A guest beside a vacancy wasn't tried, and a large one may lie lower there. Relaxations ran to 0.015 eV/Å, looser than the program's default, on 4 k-points with a Gaussian smearing of 0.25 eV. Each energy is a single point on 27 k-points, at a smearing of 0.15 eV, with a search for lower electronic states, extrapolated to no smearing. In those the program solves a few k-points and interpolates to the rest, which isn't its default, and the search's trials take a coarser mesh. The other cells' meshes are about as dense. The other methods are such single points on r²SCAN's lowest structures, scaled to their own volume of MoSi2: PBEsol (300 eV, lengths × 0.9978) and RPBE (300 eV, lengths × 1.0101). Neighbours are an element's atoms up to 1.25 times as far as its nearest. A segregation energy is a form's energy less that of the guest's lowest form in the perfect crystal, so a negative one means that the boundary binds it. The perfect crystal's lowest form was also relaxed in r²SCAN in a cell of 432 sites. That changes its lowest energy by +0.00 eV in r²SCAN, +0.01 eV in PBEsol and +0.01 eV in RPBE, and the segregation energies count from there. Whether the guest would dissolve or precipitate isn't tested.", "known_errors": "In our tests on 6 cases in conducting compounds, twice the area moved the lowest segregation energy by 0.03 eV on average (3% of the mean size, and at most 0.05 eV), and the change in the work of separation by 0.02 eV on average (2% of the mean size, and at most 0.03 eV). Harder searches on other potentials found a form over 0.05 eV lower, in the bulk or at the boundary, in 1 of 20 random cases, and on the faces in 1 of 20. The wider cells were of NiAl, RuAl and TiN, the searches were in those, ZrN and TaN, and neither had a silicide or an antisite. In MoSi2 and WSi2 a defect's energy can converge slowly with the cell's size. So a weak binding's sign may differ at a lower coverage. ", "lab_check": "Too few measurements could be compared to pass or fail our segregation energies in conducting compounds. Against the only one, a loosely measured free energy in NiAl, r²SCAN bound the guest too strongly, by 438% of the measured size.", "clean_boundary": {"method": "r²SCAN", "crystal": "C11b", "disorientation_deg": 42.11, "energy_J_m2": 1.551, "excess_volume_A": 0.22, "work_of_separation_J_m2": 3.24, "roomiest_hole_radius_A": 2.23, "roomiest_hole_radius_in_the_bulk_A": 1.73, "repeat_in_coincidence_cells": 1, "found_by": "A search of 886 trials on interatomic potentials, ranked by the learned PET-MAD, varied the grains' slide, the boundary's number of atoms and its repeat, at the crystal's composition. r²SCAN relaxed the lowest candidates, and this is the lowest of those that ended soundly, or the simplest that ties with it."}, "in_the_perfect_crystal": [{"form": "in place of Mo", "r²SCAN": {"site_without_the_guest": {"neighbours": "10 Si at a mean 2.60 Å and 4 Mo at a mean 3.20 Å", "Voronoi_volume_A3": 13.3}, "guest_off_that_site_A": 0.84, "guest_to_neighbours_A": {"Si": [2.08, 2.38, 2.38, 2.39, 2.39]}, "guest_Voronoi_volume_A3": 13.6, "largest_move_of_the_host_A": 0.3, "guest_Bader_charge_e": -1.58}}], "at_the_boundary": [{"form": "in place of Mo, 0.8 Å from the plane", "such_places_per_nm2": 7.03, "r²SCAN": {"site_without_the_guest": {"neighbours": "9 Si at a mean 2.59 Å and 4 Mo at a mean 3.20 Å", "Voronoi_volume_A3": 14.0}, "guest_off_that_site_A": 1.1, "guest_to_neighbours_A": {"Si": [2.21, 2.24, 2.74], "Mo": [2.49]}, "guest_Voronoi_volume_A3": 15.9, "largest_move_of_the_host_A": 0.66, "guest_Bader_charge_e": -1.3, "segregation_energy_eV": -2.4}}, {"form": "in place of Mo, 0.5 Å from the plane (the roomiest site)", "such_places_per_nm2": 3.51, "r²SCAN": {"site_without_the_guest": {"neighbours": "10 Si at a mean 2.65 Å and 4 Mo at a mean 3.29 Å", "Voronoi_volume_A3": 14.4}, "guest_off_that_site_A": 0.93, "guest_to_neighbours_A": {"Si": [2.19, 2.29, 2.48, 2.51], "Mo": [2.52]}, "guest_Voronoi_volume_A3": 14.7, "largest_move_of_the_host_A": 0.35, "guest_Bader_charge_e": -1.36, "segregation_energy_eV": -1.74}}, {"form": "in place of Mo, 2.4 Å from the plane (the tightest site)", "such_places_per_nm2": 7.03, "r²SCAN": {"site_without_the_guest": {"neighbours": "9 Si at a mean 2.59 Å and 4 Mo at a mean 3.21 Å", "Voronoi_volume_A3": 13.7}, "guest_off_that_site_A": 1.02, "guest_to_neighbours_A": {"Si": [2.18, 2.21, 2.55], "Mo": [2.51]}, "guest_Voronoi_volume_A3": 14.8, "largest_move_of_the_host_A": 0.42, "guest_Bader_charge_e": -1.43, "segregation_energy_eV": -0.89}}], "lowest_form": {"segregation_energy_eV": {"r²SCAN": -2.4, "PBEsol": -2.18, "RPBE": -2.13}, "agreement": "The methods agree on the sign. In r²SCAN, PBEsol and RPBE the boundary binds the guest. They span 0.27 eV, or 11% of the largest.", "second_code": "On the same structures and the relaxations' k-points, VASP's r²SCAN differs from our DFT code's by -0.003 eV, or 0.1% of the value."}, "cohesion": {"method": "The cell is parted at the weakest cut that was found for the clean boundary (others may be as weak) by 13 Å of vacuum, with a dipole correction, and relaxed. The change in the work of separation is the guest's energy on the faces less that in its lowest form at the boundary (Rice and Wang's measure), so a positive one strengthens it and a negative one embrittles it. This is ideal brittle parting, with no plasticity, and it matters only as far as the guest gathers there. r²SCAN relaxed 4 of the potential's forms on the faces.", "lab_check": "Too few measurements could be compared to pass or fail our changes to cohesion in conducting compounds. r²SCAN had the right sign for 0 of 2 guests that mechanical tests find to strengthen NiAl's boundaries, or for 2 of 2 with the guest left where the cut finds it. No other compound was checked.", "with_the_guest_in_its_lowest_form_on_or_just_under_either_face": {"form": "0.4 Å beyond the outermost plane of a face that ends in Mo and Si, with one Mo site left empty 2.9 Å away", "r²SCAN": {"site_without_the_guest": {"neighbours": "7 Si at a mean 2.55 Å and 2 Mo at a mean 3.15 Å"}, "guest_off_that_site_A": 2.88, "guest_to_neighbours_A": {"Si": [2.2, 2.22], "Mo": [2.68]}, "largest_move_of_the_host_A": 0.28, "guest_Bader_charge_e": -1.26, "change_in_work_function_eV": 0.02, "segregation_energy_eV": -5.99}, "change_in_work_of_separation_eV_per_guest": {"r²SCAN": -3.59, "PBEsol": -3.35, "RPBE": -3.4}, "at_this_coverage": {"r²SCAN": {"J_m2": -0.67, "percent_of_the_clean_work": -20.8}}, "agreement": "The methods agree on the sign. In r²SCAN, PBEsol and RPBE it lowers the work of separation of the boundary. They span 0.24 eV, or 7% of the largest."}, "with_the_guest_left_where_that_cut_finds_it": {"form": "0.8 Å beyond the outermost plane of a face that ends in Mo and Si, with one Mo site left empty 1.7 Å away", "r²SCAN": {"site_without_the_guest": {"neighbours": "7 Si at a mean 2.55 Å and 2 Mo at a mean 3.15 Å"}, "guest_off_that_site_A": 1.67, "guest_to_neighbours_A": {"Si": [2.15, 2.27]}, "largest_move_of_the_host_A": 0.44, "guest_Bader_charge_e": -1.27, "change_in_work_function_eV": 0.02, "segregation_energy_eV": -5.67}, "change_in_work_of_separation_eV_per_guest": {"r²SCAN": -3.27, "PBEsol": -2.98, "RPBE": -3.07}, "at_this_coverage": {"r²SCAN": {"J_m2": -0.61, "percent_of_the_clean_work": -18.9}}, "agreement": "The methods agree on the sign. In r²SCAN, PBEsol and RPBE it lowers the work of this parting, which isn't the easiest. They span 0.29 eV, or 9% of the largest."}}, "structure": {"about": "The lowest form at the boundary, relaxed in r²SCAN, in Å, from the guest outwards. The boundary is normal to z.", "cell": [[9.307, 3.974, 0.0], [-2.864, 7.948, 0.0], [0.0, 0.0, 25.791]], "atoms": "S 0.00 0.00 0.00; Si 1.65 -0.57 1.36; Si -0.35 -2.18 -0.33; Mo -0.58 0.58 2.35; Si -1.47 2.23 0.62; Si 1.87 2.04 -0.45; Si 0.40 -0.99 -2.72; Si -0.50 -2.03 2.08; Si -2.62 -0.72 -1.26; Si 1.60 2.02 1.89; Mo 2.53 0.41 -2.25; Si 0.35 1.49 -3.05; Si -0.39 3.26 -1.21; Si -2.52 1.78 -1.65; Si 2.45 -2.15 -1.67; Mo -3.48 0.82 0.81; Mo 1.64 -3.18 0.86; Si -2.67 -0.77 2.78; Mo -1.80 0.14 -3.54; Mo 3.82 0.77 0.78; Si -3.57 -1.67 0.75; Si 3.67 -1.74 0.70; Mo 0.35 -3.54 -2.20; Si -0.50 3.17 2.76; Mo -2.52 -3.32 -0.79; Si -1.81 -2.43 -3.08; Mo 2.36 0.34 3.67; Si 0.24 -1.05 4.25; Si -2.68 1.76 3.23; Si -0.78 -4.44 0.94; Si 2.37 -2.25 3.27; Si 2.53 2.98 -2.67; Si 4.63 -0.74 -1.24; Si 0.23 1.49 4.64; Mo -2.65 -3.38 2.36; Mo 1.78 4.60 -0.82; Si 3.52 3.54 0.83; Mo 1.05 -0.13 -5.01; Mo -4.67 0.42 -2.21; Si -1.81 2.70 -4.06; Si 4.60 1.81 -1.68; Mo 0.25 -3.64 3.75; Si 3.21 -1.29 -4.07; Si 1.04 -2.71 -4.50; Si 4.54 -0.79 2.77; Mo 1.64 4.57 2.36; Mo 0.33 4.09 -3.54; Mo -1.91 0.09 5.12; Si -1.93 -2.49 4.64; Si 2.40 2.92 4.18; Si 3.20 1.27 -4.51; Si -1.09 -1.53 -5.45; Si -5.38 2.04 -0.48; Si 4.49 1.75 3.21; Si -3.96 -1.27 -4.06; Si -1.76 -4.96 -2.65; Si 1.04 2.45 -5.43; Mo -4.78 0.35 3.73; Si -1.10 1.01 -5.92; Si -3.97 1.27 -4.49; Si -5.49 1.97 2.01; Si -1.90 2.66 5.61; Mo 0.24 4.06 5.12; Si 3.11 -1.31 5.61; Mo -1.10 -4.10 -4.99; Mo -3.96 -3.83 -3.56; Mo 0.97 -0.16 6.52; Si 0.96 -2.75 6.05; Si 2.48 5.51 -3.10; Si -1.90 -5.02 4.21; Si 3.11 1.23 6.05; Si -4.05 -1.31 5.61; Mo 3.19 3.85 -5.00; Mo -3.24 -0.39 -6.36; Si -1.18 -1.56 7.00; Mo 5.24 0.10 5.11; Si 1.76 -1.78 -6.88; Si -3.25 -2.97 -5.92; Si -4.06 1.22 6.04; Mo -1.10 3.58 -6.38; Si 0.97 2.42 7.00; Mo 3.91 -0.39 -6.38; Si 2.38 5.46 4.64; Si 1.75 0.75 -7.31; Si -1.18 0.97 7.46; Si 1.04 4.98 -5.92; Mo -1.19 -4.14 6.53; Mo -0.40 -0.66 -7.80; Si -3.25 2.19 -6.87; Si -0.40 -3.22 -7.30; Mo 3.11 3.80 6.52; Si 3.91 2.19 -6.88; Si -3.25 -5.50 -5.45; Si -0.39 1.92 -8.28; Mo -3.32 -0.42 7.92; Mo 1.75 3.31 -7.80; Si -3.32 -3.00 7.46; Mo -1.17 3.55 7.92; Si 1.71 -1.81 8.43; Mo 3.84 -0.42 7.92; Si -2.54 -2.06 -8.28; Si 0.97 4.95 7.46; Si 1.70 0.73 8.85; Si -2.57 0.47 -8.70; Si -5.41 0.75 -7.30; Si -3.31 2.16 8.42; Mo -0.44 -0.68 9.34; Mo -2.55 -4.63 -7.80; Si -0.45 -3.25 8.85; Si 3.85 2.16 8.42; Si -3.33 -5.53 7.00; Mo 2.45 -0.92 -9.19; Si 2.44 -3.50 -8.70; Si 4.62 -2.06 -8.28; Si 4.58 0.47 -8.70; Si 0.34 -2.32 -9.69; Mo -2.56 3.05 -9.18; Si -0.43 1.90 9.83; Mo 1.71 3.29 9.34; Si 2.49 1.65 -9.69; Si 0.30 0.20 -10.13; Mo -4.71 -0.92 -9.18; Si -2.58 -2.07 9.83; Si -5.47 0.73 8.84; Si -2.61 0.46 10.25; Mo -2.59 -4.65 9.34; Mo -1.84 -1.17 -10.56; Si -4.67 1.65 -9.69; Mo 0.31 2.80 -10.56; Si -1.84 -3.77 -10.13; Mo 2.42 -0.94 10.72; Si 4.58 -2.07 9.83; Si 2.40 -3.52 10.25; Si -1.88 1.41 -10.90; Si 4.55 0.46 10.25; Si 2.45 4.18 -10.13; Mo -2.59 3.04 10.72; Si 0.32 -2.34 11.23; Si 2.47 1.64 11.23; Si 3.13 -2.56 -10.90; Si 0.30 0.20 11.68; Mo -4.74 -0.94 10.72; Mo 5.32 -1.17 -10.56; Si -4.03 -2.56 -10.90; Si 1.28 1.13 -12.12; Mo 1.09 -1.36 -12.12; Si -4.69 1.64 11.23; Mo -1.84 -1.17 12.10; Si -1.84 -3.77 11.68; Mo 0.31 2.80 12.10; Si -0.87 -2.84 -12.12; Si 3.49 -0.15 -12.12; Si 2.45 4.18 11.68; Si -1.88 1.41 12.44; Si -3.67 -0.15 -12.12; Si -1.53 3.82 -12.12; Mo 3.24 2.61 -12.12; Mo -3.92 2.61 -12.12; Si 3.13 -2.56 12.44; Mo 5.32 -1.17 12.10; Si -4.03 -2.56 12.44; Si 3.43 5.11 -12.12"}, "run_times": ["relaxations with the learned potential PET-MAD, which propose the guest's sites, 3 runs (81 to 162 atoms): 66 to 238 s each on 16 vCPUs (AMD EPYC, Intel Xeon).", "r²SCAN relaxation in our DFT code, 17 runs (81 to 162 atoms): 65 to 775 s each on 8 vCPUs (AMD EPYC, Intel Xeon).", "r²SCAN single point, with a search for lower electronic states, in our DFT code, 4 runs (81 atoms): 222 to 372 s each on 8 vCPUs (AMD EPYC).", "PBEsol stresses of the perfect crystal, for its lattice, in our DFT code (3 atoms): 20 s on 16 vCPUs (AMD EPYC).", "PBEsol single point, with a search for lower electronic states, in our DFT code, 4 runs (81 atoms): 78 to 132 s each on 8 vCPUs (AMD EPYC).", "RPBE stresses of the perfect crystal, for its lattice, in our DFT code (3 atoms): 19 s on 16 vCPUs (AMD EPYC).", "RPBE single point, with a search for lower electronic states, in our DFT code, 4 runs (81 atoms): 99 to 120 s each on 8 vCPUs (AMD EPYC).", "r²SCAN single point, with a search for lower electronic states, in our DFT code, 3 runs (162 atoms): 27 to 49 s each on one H200.", "r²SCAN single point, with a search for lower electronic states, in our DFT code, 3 runs (162 atoms): 534 to 676 s each on 16 vCPUs (AMD EPYC).", "PBEsol single point, with a search for lower electronic states, in our DFT code, 4 runs (162 atoms): 14 to 26 s each on one H200.", "RPBE single point, with a search for lower electronic states, in our DFT code, 3 runs (162 atoms): 21 to 29 s each on one H200.", "RPBE single point, with a search for lower electronic states, in our DFT code, 4 runs (162 to 432 atoms): 17 to 32 s each on one H100.", "r²SCAN relaxation in our DFT code, 5 runs (162 to 432 atoms): 12 to 21 s each on one H100.", "r²SCAN single point, with a search for lower electronic states, in our DFT code, 3 runs (162 to 432 atoms): 61 to 95 s each on one H100.", "PBEsol single point, with a search for lower electronic states, in our DFT code, 3 runs (162 to 432 atoms): 22 to 35 s each on one H100.", "rev-vdW-DF2 stresses of the perfect crystal, for its lattice, in our DFT code (3 atoms): 36 s on 16 vCPUs (Intel Xeon).", "rev-vdW-DF2 single point, with a search for lower electronic states, in our DFT code, 2 runs (81 atoms): 110 to 112 s each on 8 vCPUs (AMD EPYC).", "rev-vdW-DF2 single point, with a search for lower electronic states, in our DFT code, 2 runs (432 atoms): 26 to 34 s each on one H100."]}